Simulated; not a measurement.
{"formula": "PuZnPN", "space_group": "R-3m", "property": "electric field gradients and quadrupole couplings", "method": {"name": "r²SCAN", "program": "dft", "known_error": "In our tests on 74 crystals, none a known magnet or with a U, 83 quadrupole couplings lay typically 10% from the measured ones, but small ones can be far off, and in four salts with nearly degenerate d orbitals Fe's Mössbauer splittings were mostly 1.6 to 3 times too large."}, "notes": ["The gradients are for atoms at rest. Vzz is the tensor's principal value of largest size. A coupling is the size of eQVzz/h, for the isotope's tabulated quadrupole moment Q (Stone, IAEA, INDC(NDS)-0833, 2021).", "Spin–orbit coupling is left out, which can move the gradients at and beside Pu. In our tests it moved some heavy elements' by next to nothing, and Bi's in Bi₂Se₃ by over half.", "The gradients are those of the magnetic state, whose order, uneven filling of the orbitals or slight distortion can give a site a gradient or an asymmetry that the structure's symmetry forbids. Where it makes a site's atoms differ, the largest is given. An NQR line leaves out the hyperfine field of that order, which would split it.", "The remaining notes are on the crystal's structure and ground state.", "A partly filled 5f shell has several states in r²SCAN, and a calculation can end in one that is up to 0.1 eV per atom above the lowest, with another gap and another ranking of the magnetic orders. In our tests, r²SCAN's volumes for metals with moments on plutonium ran from 6% too small to 10% too large.", "The ground state's moments on plutonium are the spins alone, without the orbital moments that spin–orbit coupling brings. The real moments on plutonium, and their order, may be quite different, and in many such metals they vanish.", "DFT can miss strong correlation in the 5f bands of plutonium, so the real states at the Fermi level may be quite different.", "r²SCAN can give a metal moments that are too large, or that the real one lacks, and can choose the wrong order."], "caution": "Some of these results are doubtful; see the notes after them.", "values": {"sites": {"Pu": {"Vzz_1e21_V_per_m2": null}, "Zn": {"Vzz_1e21_V_per_m2": 2.72, "asymmetry": 0.0, "isotope": "67Zn", "quadrupole_coupling_size_MHz": 8.03, "highest_NQR_line_MHz": 2.41}, "P": {"Vzz_1e21_V_per_m2": 0.68, "asymmetry": 0.0}, "N": {"Vzz_1e21_V_per_m2": -0.13, "asymmetry": 0.0, "Vzz_axis": "along c (towards a neighbouring Pu)", "isotope": "14N", "quadrupole_coupling_size_MHz": 0.062, "highest_NQR_line_MHz": 0.047}}}, "structure": {"cell": {"a": 3.879, "c": 30.43}, "sites": [["Pu", "6c", 0, 0, 0.1209], ["Zn", "6c", 0, 0, 0.3038], ["P", "6c", 0, 0, 0.3871], ["N", "6c", 0, 0, 0.1952]], "relaxed_in": "r²SCAN", "starting_structure": "a calculated one from the Alexandria database"}, "ground_state": {"method": "r²SCAN", "program": "dft", "energy_above_hull_meV_per_atom": 0, "magnetic_order": "ferromagnetic"}, "notes_on_the_results": {"notes": ["In 10²¹ V/m², Vzz comes out as +8.77 (asymmetry 0.00) at Pu. That isn't given as a value, since the f shell may be partly filled, and this calculation can't be relied on for which of its orbitals are filled.", "By Löwdin's projections, N's p orbital along the axis of Vzz holds 1.30 electrons, and the two across it 1.30 each on average. These counts move charge from anions to cations, so they compare only between sites with like neighbours, and to about 0.03 electron. In our tests an imbalance of under 0.2 electron followed the gradient poorly.", "At Zn and P, a coarser mesh of k-points may change the gradient by up to a quarter, or by 0.04 × 10²¹ V/m² where it is small."]}, "run_times": {"this_property": ["r²SCAN single point with electric field gradients, 2 runs (8 atoms, spin-polarised): 47 s (2,000 k-points) and 81 s (3,456 k-points) on 16 vCPUs (AMD EPYC).", "r²SCAN single point (8 atoms, 784 k-points, spin-polarised): 31 s on 16 vCPUs (AMD EPYC).", "Together these used 42 vCPU-minutes."]}}